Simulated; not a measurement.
{"formula": "MgZn", "space_group": "Pmma", "property": "electric field gradients and quadrupole couplings", "method": {"name": "r²SCAN", "program": "dft", "known_error": "In our tests on 74 crystals, 83 quadrupole couplings of various elements lay typically 10% from the measured ones, and within 25% four times in five, though small ones can be far off."}, "notes": ["The gradients are for atoms at rest. Vzz is the tensor's principal value of largest size. A coupling is the size of eQVzz/h, for the isotope's tabulated quadrupole moment Q (Stone, IAEA, INDC(NDS)-0833, 2021)."], "caution": "Some of these results are doubtful; see the notes after them.", "values": {"sites": {"Mg": {"Vzz_1e21_V_per_m2": 0.14, "asymmetry": 0.12, "isotope": "25Mg", "quadrupole_coupling_size_MHz": 0.674, "highest_NQR_line_MHz": 0.202}, "Zn": {"Vzz_1e21_V_per_m2": 1.27, "asymmetry": 0.42, "Vzz_axis": "along b (towards a neighbouring Zn)", "isotope": "67Zn", "quadrupole_coupling_size_MHz": 3.74, "highest_NQR_line_MHz": 1.09}}}, "structure": {"cell": {"a": 4.586, "b": 3.073, "c": 4.908}, "sites": [["Mg", "2e", 0.25, 0, 0.195], ["Zn", "2f", 0.25, 0.5, 0.6755]], "relaxed_in": "r²SCAN", "starting_structure": "a calculated one from the Materials Project"}, "ground_state": {"method": "r²SCAN", "program": "dft", "energy_above_hull_meV_per_atom": 46, "magnetic_order": "none"}, "notes_on_the_results": {"notes": ["At Mg, a coarser mesh of k-points may change the gradient by up to a quarter, or by 0.04 × 10²¹ V/m² where it is small.", "The remaining notes are on the crystal's structure and ground state.", "Another structure of this formula, one built by analogy with a form of MgCo, in space group Fd-3m, lies 43 meV per atom below the crystal."]}, "run_times": {"this_property": ["r²SCAN single point with electric field gradients, 2 runs (4 atoms): 7 s (5,472 k-points) and 20 s (14,144 k-points) on 16 vCPUs (AMD EPYC)."]}}